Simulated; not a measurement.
{"formula": "VRhPtZn", "space_group": "P4mm", "property": "magnetic ordering temperature, exchange couplings and magnons", "method": {"name": "r²SCAN linear response, with a classical Monte Carlo", "program": "The DFT code and UppASD 6.0.2"}, "notes": ["The spins are turned slightly, with all the electrons free to relax, and the energy is mapped on E = −Σ J e·e over pairs of unit vectors, so a positive J favours parallel spins.", "The model leaves out anisotropy, which can hold a collinear order against a small gain.", "The Curie–Weiss temperature is much rougher than an ordering temperature, and can have the wrong sign where couplings compete.", "A coupling's neighbours are the number of such pairs that an atom of its first site has, on average.", "The values leave out spin–orbit coupling.", "The remaining notes are on the crystal's structure and ground state.", "r²SCAN can give a metal moments that are too large, or that the real one lacks, and can choose the wrong order."], "caution": "Some of these results are doubtful; see the notes after them.", "values": {"neel_temperature_K": null, "mean_field_temperature_K": null, "curie_weiss_temperature_K": 187, "model_keeps_the_order": false, "magnon_bandwidth_meV": null, "mean_spins_with_what_they_induce_μB": {"V": 1.1}, "chief_couplings": [{"pair": "V–V", "distance_Å": 2.81, "neighbours": 4, "spins": "parallel", "J_meV": 25.3}, {"pair": "V–V", "distance_Å": 3.97, "neighbours": 4, "spins": "parallel", "J_meV": -1.0}, {"pair": "V–V", "distance_Å": 5.61, "neighbours": 4, "spins": "parallel", "J_meV": -11.0}, {"pair": "V–V", "distance_Å": 6.28, "neighbours": 8, "spins": "parallel", "J_meV": 1.3}, {"pair": "V–V", "distance_Å": 7.03, "neighbours": 2, "spins": "opposed", "J_meV": -3.7}, {"pair": "V–V", "distance_Å": 9.0, "neighbours": 8, "spins": "opposed", "J_meV": -0.8}, {"pair": "V–V", "distance_Å": 11.23, "neighbours": 4, "spins": "parallel", "J_meV": 1.8}]}, "structure": {"cell": {"a": 2.807, "c": 7.033}, "sites": [["V", "1a", 0, 0, 0], ["Rh", "1b", 0.5, 0.5, 0.2319], ["Pt", "1b", 0.5, 0.5, 0.7392], ["Zn", "1a", 0, 0, 0.4806]], "relaxed_in": "r²SCAN", "starting_structure": "a calculated one from the Alexandria database"}, "ground_state": {"method": "r²SCAN", "program": "dft", "energy_above_hull_meV_per_atom": 34, "magnetic_order": "antiferromagnetic"}, "notes_on_the_results": {"notes": ["In this calculation it is a metal.", "All of one atom's couplings add up to: V +77.0 meV. In such a sum each counts as positive where it favours this order. The model fades them out between 12 and 24 Å, and each sum is of the faded ones, though the chief couplings are given whole. In the model, parallel spins lie 14 meV per spin above this order, with the structure held.", "Cooled in UppASD, the model ends in a spiral or canted state, 1.1 meV per spin below this order. That gain is 2.8% of the cooled state's energy. In that state the V–V pairs at 2.81 Å that are parallel in this order have a mean cosine of +0.74, and the V–V pairs at 5.61 Å that are parallel in this order have a mean cosine of +0.09.", "In a classical Monte Carlo (UppASD) the cooled state orders at 94 K, against 306 K in mean field. Since that state isn't the collinear order that was calculated, neither of its temperatures is given as a value. Couplings from small turns may not hold so far from the calculated order, so they suggest only that turning some spins would lower it. Moments this small change their size as they turn, which the model leaves out, so the temperatures may be wrong by a factor of two or more.", "The response is on a k-mesh of 784 points, with a smearing of 0.1 eV.", "A metal's distant couplings converge slowly. In our test on 142 metals of up to 16 atoms, by the force theorem, a k-mesh 1.5 times as fine, with the couplings faded out by 36 Å, changed the mean-field temperature by a median 1%. It changed those stiffnesses and magnon speeds that we would give as values by a median 3%, and one in ten by over 14%, and it reversed the order's stability against small turns in 9 of the metals."]}, "run_times": {"this_property": ["r²SCAN single point (8 atoms, 128 k-points, spin-polarised, light settings): 15 s on 4 vCPUs (AMD EPYC).", "r²SCAN single point with exchange couplings (8 atoms, 784 k-points, spin-polarised): 13 min on 8 vCPUs (Intel Xeon).", "UppASD, classical Heisenberg Monte Carlo temperature scan with the model's ground state (2 spins and 1,046 couplings per cell, supercells of some thousands of spins): 7.9 min on 2 vCPUs (AMD EPYC).", "Together these used 2.0 vCPU-hours."]}}